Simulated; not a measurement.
{"material": "amorphous Si₆₁Zr₃₉ oxide", "nominal_atomic_percent": {"O": 66.67, "Si": 20.33, "Zr": 13.0}, "how_its_cells_were_made": "The learned potential PET-MAD-S 1.6 cooled 6 melts of about 100 atoms (starting temperature 3700 to 4200 K) at 82 to 93 K/ps, with its pressure corrected to DFT's, to 45% of their starting temperature, and then to 300 K in a few ps. VASP, in r²SCAN+rVV10 without spin, then relaxed each glass's atoms and volume at 0 K. Springs kept the hot anions from pairing. So fast a quench leaves more disorder than a real glass has, and the composition may really crystallise or unmix.", "cell": "Number 3 of 6. One cell's values scatter about the glass's.", "atoms_in_the_cell": {"O": 68, "Si": 21, "Zr": 13}, "structure": {"method": "A learned potential's quench, last relaxed in r²SCAN+rVV10 by our DFT code.", "cubic_cell_side_angstrom": 11.116, "positions_angstrom": {"O": [[1.71, 7.24, 9.06], [1.9, 10.48, 2.78], [0.09, 1.33, 4.84], [10.6, 3.46, 1.46], [2.75, 7.87, 4.97], [4.62, 2.92, 4.43], [2.8, 0.06, 0.31], [5.61, 5.31, 3.64], [1.43, 5.49, 1.76], [7.03, 3.53, 5.11], [4.76, 0.33, 2.09], [0.37, 10.22, 0.45], [0.74, 1.33, 1.62], [6.76, 6.31, 7.85], [10.8, 7.09, 0.61], [5.83, 7.31, 5.49], [10.97, 8.37, 7.6], [8.47, 0.35, 9.31], [6.43, 3.36, 2.48], [3.47, 8.54, 7.75], [5.82, 1.6, 9.41], [9.14, 4.2, 6.51], [4.32, 7.6, 10.26], [8.55, 8.04, 3.42], [0.14, 5.09, 10.21], [9.87, 3.28, 8.98], [4.73, 1.94, 6.92], [6.8, 0.34, 7.25], [8.96, 6.13, 10.22], [8.34, 5.75, 4.69], [10.37, 5.94, 3.02], [5.54, 9.33, 0.81], [4.56, 10.8, 8.38], [6.11, 8.81, 7.6], [0.76, 2.58, 10.33], [1.12, 7.82, 2.83], [9.4, 3.39, 3.95], [5.05, 6.95, 1.82], [2.97, 1.02, 5.07], [4.43, 9.1, 3.27], [8.12, 5.9, 2.05], [8.66, 9.7, 1.32], [9.36, 10.51, 6.87], [4.47, 10.01, 5.84], [1.3, 9.82, 5.76], [7.47, 3.59, 8.64], [9.61, 8.79, 9.76], [6.63, 6.88, 11.05], [8.33, 7.93, 6.47], [0.61, 4.33, 5.06], [6.63, 1.27, 0.59], [2.83, 3.48, 6.19], [8.85, 1.81, 7.13], [1.77, 6.0, 6.41], [2.04, 3.29, 2.96], [3.7, 2.64, 10.85], [6.85, 10.01, 3.12], [9.86, 6.24, 7.82], [2.26, 7.54, 0.45], [2.99, 5.66, 3.72], [7.99, 4.08, 0.21], [5.55, 4.54, 10.69], [9.63, 1.42, 0.14], [3.05, 5.28, 10.18], [9.45, 10.39, 3.79], [0.99, 3.92, 7.89], [3.92, 4.54, 1.46], [10.71, 7.37, 5.37]], "Si": [[8.52, 4.16, 5.03], [1.54, 4.38, 6.43], [2.84, 6.92, 10.18], [9.85, 7.45, 6.76], [8.88, 6.49, 3.38], [5.43, 10.02, 2.34], [3.98, 4.2, 10.94], [6.77, 7.56, 6.8], [5.48, 0.97, 7.96], [5.91, 3.71, 3.97], [2.65, 4.66, 2.48], [11.0, 2.18, 0.53], [8.39, 9.56, 2.9], [4.68, 9.53, 7.34], [1.54, 10.98, 1.3], [5.36, 7.75, 0.41], [8.8, 3.28, 7.76], [0.26, 3.77, 9.31], [1.08, 7.08, 1.42], [3.77, 2.27, 5.65], [8.36, 0.36, 7.67]], "Zr": [[0.16, 2.82, 3.59], [1.0, 6.44, 4.27], [4.52, 7.14, 4.02], [7.21, 5.51, 9.58], [9.62, 10.33, 10.88], [10.66, 7.16, 9.46], [4.62, 0.9, 0.11], [2.94, 10.21, 4.5], [9.73, 5.23, 0.8], [7.7, 2.15, 10.46], [1.81, 8.03, 6.91], [10.61, 10.68, 5.34], [6.27, 5.11, 1.56]]}}, "density": {"method": "The volume that VASP's r²SCAN+rVV10 gave after the learned potential's quench.", "known_error": "It was 4% from the measured density (root mean square) in 45 oxide glasses and dense films.", "g_per_cm3": 3.46}, "thermal_conductivity": {"method": "Calculated by the harmonic theory of Allen and Feldman, in r²SCAN+rVV10 without spin, by our plane-wave PAW DFT code. That relaxed the cell's atoms again at its volume, to 0.003 eV/Å, and found its force constants by perturbation theory, at 500 eV and Γ. They were interpolated to 4×4×4 wavevectors, with the long-ranged forces of the Born charges. A mode's diffusivity sums its couplings to the others by the heat flux, and we gave that sum's delta function a Gaussian's standard deviation of 1.3 meV, which is four spacings of the lower half of the modes. The modes have Bose–Einstein statistics, and the structure is frozen at every temperature. Anharmonicity, the long free paths of sound waves, any electrons' heat and a film's interfaces are left out.", "known_error": "It usually reads low, and it failed its check on films. For about 55 bulk oxide glasses at room temperature, it gave a median 0.8 of the measured value, and 0.65 to 1.1 for eight in ten. About a quarter of those were measured as diffusivities, which we multiplied by our own heat capacities. For 19 oxide and nitride films the median was 0.8 too, but that range was 0.5 to 1.6, and it predicted the changes between one laboratory's films no better than assuming none. In–Zn and In–Ga–Zn oxides read 0.45 to 0.75, and no oxide of Hf or Zr could be checked. Other temperatures are nearly unchecked, and the cold values can be much lower still, as Si₃N₄'s was at 100 K.", "at_300_k_w_per_m_k": 0.78, "along_x_y_and_z_at_300_k_w_per_m_k": [0.883, 0.727, 0.73], "by_temperature_w_per_m_k": {"100 K": 0.405, "150 K": 0.551, "200 K": 0.652, "250 K": 0.725, "300 K": 0.78, "400 K": 0.857, "500 K": 0.906, "600 K": 0.938}}, "dielectric_response": {"method": "Perturbation theory in r²SCAN+rVV10 by our DFT code, on a shifted 2×2×2 mesh, with the ions' part from the harmonic modes at Γ. One soft mode can dominate that part in a cell.", "known_error": "These weren't themselves checked against measurements. In 356 oxide cells both constants were a median 2% above those of a method in VASP, whose static constant erred by about 25% against measured oxides. That one was 1.6 to 1.8 times too high for five of nine films with much La or Zr, and only 0.4 to 0.6 of the four highest measured constants, those of Nb₂O₅, SrTa₂O₆, LaLuO₃ and a bismuth borate.", "electronic_dielectric_constant": 3.02, "static_dielectric_constant": 8.47, "mean_born_charges_e": {"O": -1.96, "Si": 3.47, "Zr": 4.62}}, "run_times": ["r²SCAN+rVV10 relaxation, perturbation theory with a field and Allen–Feldman sums in our DFT code (102 atoms): 525 s on 16 vCPUs (AMD EPYC)."]}